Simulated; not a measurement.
{"material": "amorphous As₃₀S₇₀", "family": "infrared chalcogenide glasses", "design": {"base": "S", "second": "As", "second_percent": 30, "third": null, "third_percent": 0, "fourth": null, "fourth_percent": 0}, "nominal_atomic_percent": {"As": 30.0, "S": 70.0}, "method": "One cell of this glass, which learned potentials quenched from the melt and DFT then relaxed. One cell's values scatter about the glass's. The melts were cooled under a load, which was chosen to bring six trial glasses near their measured densities. So fast a quench leaves more disorder than a real glass has, and the composition may really crystallise or unmix. VASP then calculated the cells in r²SCAN+rVV10 at one k-point, without spin. A cell counts as relaxed if no force is over 0.15 eV/Å. A learned potential proposes how the ions follow a strain or a field, and directions in which it slides are pinned. That can leave one cell's modulus a fifth too high. The moduli are Voigt's averages, an upper bound. Neighbours are counted within 0.4 Å of the sum of their covalent radii but not across four-membered rings, and their means are over the atoms. The mean bond length averages each kind of bond's median. The formation energy is from the elements' crystals and molecules, whose runs had their own cutoff and k-meshes, with no correction. The electrons' responses are plain r²SCAN's. The spectrum is of independent electrons on a finer mesh, with the empty bands raised by HSE06's shift. Tauc's line is fitted where α is 100,000 to 400,000 per cm. The index is at 1550 nm, from that spectrum alone. The index leaves out the defects' absorption, below the Tauc gap or under 0.25 eV in r²SCAN. A nearly gapless cell's index can be a fifth from the others'.", "check_against_measurements": {"summary": "Against measurements on chalcogenide films and glasses, this method's mean error, and its root-mean-square error in a change, were: density 3% low and 4% (32 cases, and 1 with no value); Young's modulus 14% low and 20% (32 cases); index 7% high and 11% (18 cases); dielectric constant κ 4% high and 24% (8 cases, and 2 with no value); Tauc gap 22% low and 29% (27 cases). Over amorphous materials of all sorts, they were 1% high and 2% for 50 bond lengths, and 1% high and 13% for 53 coordination numbers. Between like materials the Tauc gap did no better than predicting no change. There were too few cases to judge dielectric constant κ. No formation energy or thermal conductivity was compared.", "properties": {"density": {"bar": "met", "least_change_taken_as_resolved": "10%"}, "Young's modulus": {"bar": "missed, with an error in a change of 20%, against a bar of 13% and 44% for predicting no change", "least_change_taken_as_resolved": "22%"}, "refractive index": {"bar": "missed, with an error in a change of 11%, against a bar of 3.5% and 22% for predicting no change", "least_change_taken_as_resolved": "13%"}, "mean bond length": {"bar": "missed, with an error in a change of 2.7% among films, against a bar of 2% and 22% for predicting no change", "least_change_taken_as_resolved": "4%"}, "mean coordination number": {"bar": "missed, with an error in a change of 13% (15% among films), against a bar of 10% and 69% for predicting no change", "least_change_taken_as_resolved": "17%"}}, "failed": {"Tauc gap, between like materials": "an error in a change of 29%, against a bar of 9% and 24% for predicting no change"}}, "atoms_in_the_cell": {"As": 30, "S": 70}, "density_g_per_cm3": 2.731, "youngs_modulus_gpa": 8.83, "mean_coordination": 2.3, "mean_bond_length_angstrom": 2.233, "formation_energy_ev_per_atom": -0.024, "bulk_modulus_gpa": 8.597, "shear_modulus_gpa": 3.323, "failures": [], "structure_from_the_learned_potential": {"cubic_cell_side_angstrom": 13.862, "positions_angstrom": {"As": [[13.163, 3.465, 11.206], [0.109, 0.101, 9.965], [0.398, 10.911, 13.201], [12.903, 3.307, 1.261], [5.382, 12.912, 2.702], [12.483, 10.958, 10.269], [13.523, 13.786, 1.541], [2.347, 0.977, 0.164], [3.164, 8.21, 11.559], [8.857, 12.239, 10.648], [1.616, 12.308, 6.163], [3.002, 2.422, 10.139], [11.216, 10.447, 1.65], [6.003, 12.067, 9.213], [5.907, 8.794, 10.038], [6.986, 11.456, 0.384], [10.08, 1.738, 11.484], [5.951, 5.366, 1.943], [6.844, 2.059, 9.788], [10.763, 7.29, 3.023], [11.448, 1.466, 4.567], [1.703, 9.754, 4.207], [10.37, 7.831, 6.049], [8.839, 12.505, 5.624], [11.809, 11.81, 4.536], [9.445, 5.798, 8.715], [8.813, 6.131, 0.821], [3.005, 4.204, 1.059], [5.435, 2.312, 3.333], [4.379, 3.403, 6.114]], "S": [[1.366, 1.211, 2.263], [6.861, 0.555, 3.558], [2.765, 6.005, 11.007], [11.769, 1.355, 1.459], [9.582, 9.243, 2.578], [12.14, 8.725, 0.456], [3.371, 0.375, 11.174], [2.039, 11.97, 3.922], [3.319, 10.305, 1.254], [10.665, 8.212, 11.377], [4.785, 7.842, 4.512], [3.885, 8.298, 1.077], [8.974, 0.78, 6.44], [11.207, 6.183, 7.348], [9.784, 0.256, 9.777], [10.266, 11.247, 13.554], [2.693, 11.102, 13.33], [0.28, 9.085, 0.7], [6.737, 12.895, 11.205], [8.064, 2.79, 11.573], [8.921, 12.715, 0.175], [3.532, 11.454, 7.111], [12.631, 5.284, 12.492], [12.092, 9.214, 8.861], [13.348, 12.271, 8.632], [13.01, 3.157, 4.633], [7.029, 3.678, 8.189], [7.696, 6.999, 7.747], [0.566, 1.594, 8.23], [6.818, 11.172, 2.645], [8.963, 3.848, 7.599], [7.855, 4.181, 1.409], [10.948, 1.191, 6.769], [5.653, 13.275, 0.45], [10.704, 11.609, 6.522], [5.358, 7.987, 12.072], [8.846, 8.113, 12.275], [0.791, 10.208, 6.3], [12.182, 7.98, 4.699], [6.397, 6.689, 9.312], [11.352, 4.287, 13.759], [4.014, 9.731, 4.429], [10.164, 8.905, 9.431], [8.117, 11.465, 8.633], [2.789, 4.754, 5.169], [0.392, 0.275, 13.195], [5.025, 3.33, 10.376], [2.619, 7.089, 2.169], [9.957, 12.737, 3.607], [2.162, 12.975, 10.121], [2.692, 6.317, 6.499], [6.304, 3.683, 4.872], [5.677, 0.023, 7.834], [9.216, 6.586, 4.512], [7.022, 7.32, 1.523], [11.233, 3.134, 10.076], [4.588, 7.146, 6.422], [0.18, 4.731, 9.462], [12.144, 4.31, 3.172], [0.422, 9.915, 11.173], [3.703, 9.051, 9.519], [5.121, 12.49, 6.388], [3.713, 1.742, 4.723], [0.809, 6.43, 10.33], [2.592, 1.573, 8.024], [2.159, 3.1, 13.17], [1.525, 5.949, 0.862], [8.359, 6.118, 12.421], [4.81, 5.038, 13.86], [13.076, 13.74, 4.543]]}}, "structure_relaxed_by_dft": {"cubic_cell_side_angstrom": 13.978, "positions_angstrom": {"As": [[13.377, 3.54, 11.134], [0.117, 13.919, 10.134], [0.471, 10.965, 13.249], [12.869, 3.288, 0.993], [5.296, 12.855, 2.442], [12.712, 10.948, 10.398], [13.634, 13.918, 1.517], [2.426, 1.079, 0.334], [3.241, 8.298, 11.788], [9.025, 12.45, 10.603], [1.591, 12.415, 6.237], [3.193, 2.291, 10.28], [11.279, 10.617, 1.759], [6.088, 12.328, 9.341], [6.066, 8.982, 10.432], [7.158, 11.57, 0.203], [10.378, 1.756, 11.235], [6.058, 5.311, 1.957], [7.066, 2.181, 9.645], [10.914, 7.446, 3.057], [11.383, 1.595, 4.402], [1.751, 9.835, 4.355], [10.399, 7.913, 6.073], [8.87, 12.678, 5.698], [11.887, 12.064, 4.665], [9.474, 5.961, 8.786], [8.909, 6.121, 0.837], [3.016, 4.331, 1.046], [5.118, 2.054, 3.453], [4.367, 3.043, 6.378]], "S": [[1.27, 1.283, 2.336], [6.657, 0.384, 3.483], [2.874, 6.15, 11.055], [11.819, 1.299, 1.249], [9.63, 9.348, 2.602], [12.279, 8.93, 0.552], [3.438, 0.265, 11.394], [2.071, 12.04, 4.018], [3.258, 10.354, 1.328], [10.658, 8.454, 11.678], [4.601, 7.702, 4.575], [3.878, 8.361, 1.196], [8.882, 0.957, 6.261], [11.298, 6.396, 7.488], [9.977, 0.267, 9.565], [10.418, 11.441, 13.748], [2.755, 11.172, 13.502], [0.281, 9.309, 0.834], [6.978, 13.245, 11.231], [8.414, 2.938, 11.307], [9.047, 12.892, 0.202], [3.484, 11.6, 7.276], [12.662, 5.342, 12.376], [12.133, 9.193, 9.053], [13.65, 12.199, 8.752], [12.833, 3.391, 4.349], [7.045, 3.939, 8.158], [7.757, 7.266, 7.92], [0.667, 1.588, 8.574], [6.789, 11.172, 2.436], [8.962, 4.122, 7.518], [7.937, 4.15, 1.343], [10.833, 1.408, 6.591], [5.704, 13.286, 0.231], [10.784, 12.016, 6.672], [5.412, 7.998, 12.358], [8.834, 8.214, 12.506], [0.757, 10.316, 6.4], [12.25, 8.197, 4.785], [6.496, 6.933, 9.505], [11.368, 4.19, 13.495], [4.036, 9.661, 4.674], [10.221, 9.076, 9.686], [8.147, 11.61, 8.669], [2.729, 4.497, 5.665], [0.598, 0.215, 13.372], [5.209, 3.193, 10.558], [2.48, 7.184, 2.138], [9.999, 12.829, 3.678], [2.198, 12.999, 10.344], [2.944, 6.077, 6.948], [6.142, 3.38, 4.944], [5.714, 0.047, 7.827], [9.432, 6.546, 4.511], [7.127, 7.279, 1.629], [11.562, 3.14, 9.838], [4.755, 6.942, 6.468], [0.421, 4.789, 9.454], [11.915, 4.343, 2.794], [0.48, 9.811, 11.305], [3.883, 9.358, 9.878], [5.148, 12.484, 6.547], [3.54, 1.438, 4.998], [0.911, 6.52, 10.347], [2.657, 1.335, 8.222], [2.204, 3.145, 13.312], [1.541, 6.063, 0.71], [8.422, 6.188, 12.564], [4.863, 5.098, 0.025], [13.09, 0.06, 4.544]]}}, "run_times": ["melt and quench on a learned NEP in LAMMPS, and an anneal on PET-MAD-S 1.6, 6 runs (100 atoms): 1,363 to 1,432 s each on 4 vCPUs (AMD EPYC).", "r²SCAN+rVV10 relaxation in VASP, 6 runs (100 atoms): 926 to 1,397 s each on 16 vCPUs (AMD EPYC).", "r²SCAN response to a field in VASP, 4 runs (100 atoms): 1,311 to 2,222 s each on 16 vCPUs (AMD EPYC, Intel Xeon).", "r²SCAN+rVV10 force constants in VASP, 4 runs (100 atoms): 555 to 1,522 s each on 16 vCPUs (AMD EPYC, Intel Xeon).", "r²SCAN+rVV10 elastic constants in VASP, 5 runs (100 atoms): 840 to 1,565 s each on 16 vCPUs (AMD EPYC, Intel Xeon).", "HSE06 levels in VASP, 4 runs (100 atoms): 151 to 201 s each on 16 vCPUs (AMD EPYC, Intel Xeon).", "r²SCAN optical spectrum in VASP, 4 runs (100 atoms): 553 to 643 s each on 16 vCPUs (AMD EPYC).", "r²SCAN+rVV10 elastic constants in VASP, with no result: 829 s on 16 vCPUs (Intel Xeon)."]}